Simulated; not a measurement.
{"formula": "Mn2Rh4Ir3", "space_group": "C2/m", "property": "orbital make-up of the electronic states", "method": {"name": "r²SCAN, with Löwdin's projections of the states", "program": "our DFT code", "known_error": "In our tests on 61 crystals, our DFT code and VASP agreed within 0.05 eV on a centre and 1 point on a share nine times in ten, but another choice of orbitals often changes a share by 10 to 60% of itself, and typically moves a centre by 0.1 eV, or by 0.3 for an early metal's d and 0.7 for a metal's p."}, "notes": ["Our DFT code projects the states on free atoms' orbitals, made orthogonal by Löwdin's method, and our own script averages over energy, so counts and shares are approximate.", "A shell's centre is the mean energy of the middle 80% of its filled states, over all its element's atoms, and its marks are the means around their 10% and 90% points. Its count includes its share of the bonds, so a formally empty shell has one too.", "Energies are from the Fermi level, and states are counted down to −12 eV. A shell may have gaps between its marks, so its centre is a mean and needn't be a level. Weight in a distant band can pull a mark far out, and the centre too.", "Densities of states are of both spins, and are converged to about 5%, except beside narrow peaks and in dips. Those at the Fermi level are averaged over about 0.1 eV, so beside a steep edge they take in its tail.", "The rest of the states lies in shells that aren't named, such as most elements' outer s, or in no orbital, as between the atoms. Most metals' empty p shells aren't projected on, so their neighbours' counts and shares take in part of that weight.", "These states are calculated without spin–orbit coupling, which would split Ir 5d.", "The remaining notes are on the crystal's structure and ground state.", "r²SCAN can give a metal moments that are too large, or that the real one lacks, and can choose the wrong order."], "structure": {"cell": {"a": 8.518, "b": 3.817, "c": 8.071, "beta": 108.54}, "sites": [["Mn", "4i", 0.3346, 0, 0.779], ["Rh", "4i", -0.0017, 0, 0.3306], ["Rh", "4i", 0.3341, 0, 0.1108], ["Ir", "2a", 0, 0, 0], ["Ir", "4i", 0.3351, 0, 0.4492]], "relaxed_in": "r²SCAN", "starting_structure": "a calculated one from the Alexandria database"}, "values": {"filled_shells": {"Mn 3d": {"electrons_per_atom": 5.5, "centre_eV": -2.98, "lower_mark_eV": -5.3, "upper_mark_eV": -1.0}, "Rh 4d": {"electrons_per_atom": 8.2, "centre_eV": -3.08, "lower_mark_eV": -5.6, "upper_mark_eV": -0.8}, "Ir 5d": {"electrons_per_atom": 7.9, "centre_eV": -3.52, "lower_mark_eV": -5.9, "upper_mark_eV": -0.8}}, "states_at_the_fermi_level_per_eV_per_atom": 0.94, "mean_states_per_eV_per_atom_in_ranges_from_the_fermi_level": {"−1.5 to 0 eV": 1.13, "−0.3 to 0 eV": 0.89, "0 to 0.3 eV": 0.86, "0 to 1.5 eV": 0.8}, "shares_at_the_fermi_level_percent": {"Rh 4d": 46, "Ir 5d": 34, "Mn 3d": 12, "the rest": 8}, "states_at_the_fermi_level_per_eV_per_atom_of_its_element": {"Mn 3d": 0.52, "Rh 4d": 0.97, "Ir 5d": 0.97}}, "ground_state": {"method": "r²SCAN", "program": "our DFT code", "energy_above_hull_meV_per_atom": 8, "magnetic_order": "antiferromagnetic"}, "notes_on_the_results": {"notes": ["Within 1.5 eV of the Fermi level the density of states, per eV and atom and averaged over about 0.1 eV, is highest (1.44) at −1.40 eV. Within 1.5 eV of the Fermi level it is lowest (0.44) at +1.45 eV."]}, "run_times": {"this_property": ["Our DFT code, r²SCAN single point with density of states (18 atoms, 225 k-points, 1,224-point k-mesh for the density of states, spin-polarised): 2.2 min on 16 vCPUs (AMD EPYC)."]}}